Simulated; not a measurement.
{"formula": "CaYRu4", "space_group": "F-43m", "property": "Mössbauer parameters", "of": {"nucleus": "99Ru"}, "method": {"name": "r²SCAN", "program": "dft", "known_error": "In our tests its isomer shifts missed 11 measured ones by 0.06 mm/s on average, of a range of 1.9."}, "notes": ["The parameters are for atoms at rest. Velocities are for the γ ray of 89.4 keV. The coupling is eQVzz, for the excited level's tabulated quadrupole moment Q of +231 mb (Stone, IAEA, INDC(NDS)-0833, 2021).", "The hyperfine field rests on the calculated magnetic order, leaves out its orbital and dipolar parts, which can be as large, and isn't given as a value. In our tests on two oxides, with parallel spins, it was 0.9 and 2.9 times the measured one.", "The isomer shift is against Ru metal, from the density at the nucleus by a straight line that is fitted to the measured shifts of 11 sites. Four of those are complex ions, which we calculated in salts of our own choice. We haven't compared this nucleus's calculated couplings with measured ones.", "The gradients are those of the magnetic state, whose order, uneven filling of the orbitals or slight distortion can give a site a gradient or an asymmetry that the structure's symmetry forbids.", "The remaining notes are on the crystal's structure and ground state.", "r²SCAN can give a metal moments that are too large, or that the real one lacks, and can choose the wrong order."], "caution": "The crystal's structure or ground state is in some doubt; see the notes after the results.", "values": {"sites": {"Ru": {"isomer_shift_mm_per_s": 0.15, "quadrupole_coupling_mm_per_s": -0.3, "Vzz_1e21_V_per_m2": -3.82, "asymmetry": 0, "Vzz_axis": "along ⟨111⟩", "contact_hyperfine_field_T": null}}}, "structure": {"cell": {"a": 7.54}, "sites": [["Ca", "4a", 0, 0, 0], ["Y", "4c", 0.25, 0.25, 0.25], ["Ru", "16e", 0.625, 0.625, 0.625]], "relaxed_in": "r²SCAN", "starting_structure": "a calculated one from the Alexandria database"}, "ground_state": {"method": "r²SCAN", "program": "dft", "energy_above_hull_meV_per_atom": 59, "magnetic_order": "ferromagnetic"}, "notes_on_the_results": {"notes": ["At Ru the calculation gives a contact hyperfine field of −22.9 T, counted as positive along the crystal's net spin moment.", "By Löwdin's projections, Ru's d orbitals hold 7.28 electrons, and dxy + dx²−y² − (dxz + dyz)/2 − dz² is +0.23, with z along the axis of Vzz. These counts move charge from anions to cations, so they compare only between sites with like neighbours, and to about 0.03 electron. A positive imbalance makes Vzz more positive, but uneven p orbitals, which aren't counted, often outweigh it.", "The remaining notes are on the crystal's structure and ground state.", "The ground state leaves out spin–orbit coupling, which is strong on Ru, and can change or remove the moments, and with them the order and any gap."]}, "run_times": {"this_property": ["r²SCAN single point with electric field gradients (6 atoms, 16×16×16 k-mesh, spin-polarised): 38 s on 16 vCPUs (AMD EPYC).", "r²SCAN single point with electric field gradients (6 atoms, 12×12×12 k-mesh, spin-polarised): 69 s on 4 vCPUs (Intel Xeon).", "r²SCAN single point (6 atoms, 1,024 k-points, spin-polarised): 44 s on 4 vCPUs (AMD EPYC).", "Together these used 18 vCPU-minutes."]}}